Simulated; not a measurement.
{"formula": "HgCr2Se4", "space_group": "Fd-3m", "property": "sound speeds, the Debye temperature, and rough estimates of the thermal conductivity", "method": {"name": "Christoffel's equation for sound, starting from the crystal as relaxed in vdW-DF3-opt2", "program": "VASP 6.6.1", "run_in": "vdW-DF3-opt2", "by_quantity": ["Debye temperature, longitudinal speed of sound, transverse speed of sound: vdW-DF3-opt2, from the elastic constants"], "in_general": "The elastic constants, from strained cells in the ground state's own method, give the speeds and the Debye temperature. Cahill's model gives the conductivity of a glass, and Slack's formula a rough one for the crystal, with no scattering calculated and the anharmonicity guessed from Poisson's ratio. In our test on 51 measured crystals, with r²SCAN's elastic constants, Slack's was typically off by a factor of 2.6, either way. The ground state's own program gives the stresses. Our own scripts fit the elastic constants to them, and apply the published formulas.", "caveats": ["The ground state's runs didn't search the filling of the open d or f shell, so a state of lower energy, perhaps with a gap, may have been missed."]}, "structure": {"origin_choice": 2, "cell": {"a": 10.796}, "sites": [["Hg", "8a", 0.125, 0.125, 0.125], ["Cr", "16d", 0.5, 0.5, 0.5], ["Se", "32e", 0.2661, 0.2661, 0.2661]], "relaxed_in": "vdW-DF3-opt2", "starting_structure": "a calculated one from the Materials Project"}, "values": {"longitudinal_sound_speed_of_a_polycrystal_in_km/s": 3.92, "shear_sound_speed_of_a_polycrystal_in_km/s": 1.86, "Debye_mean_of_the_sound_speeds_in_km/s": 2.07, "highest_sound_speed_in_any_direction_in_km/s": 4.12, "lowest_sound_speed_in_any_direction_in_km/s": 1.48, "acoustic_impedance_of_a_polycrystal_in_MRayl": 25.7, "Debye_temperature_from_the_elastic_constants_in_K": 219, "least_lattice_thermal_conductivity_at_300_K_by_Cahill's_model_in_W/(m_K)": 0.51, "lattice_thermal_conductivity_at_300_K_by_Slack's_formula_in_W/(m_K)": null}, "notes_on_the_results": {"notes": ["Sound, from the elastic constants by VASP's vdW-DF3-opt2: in a polycrystal 3.92 km/s lengthwise and 1.86 in shear, from a bulk modulus of 70.4 GPa, a shear modulus of 22.6 GPa and a density of 6.55 g/cm³. Its acoustic impedance is 25.7 MRayl.", "The three waves' speeds in km/s are 3.70, 2.16 and 2.16 along a. Over all directions they range from 1.48 to 4.12.", "Debye temperature: 219 K, from a mean speed of 2.07 km/s, which is over the single crystal's directions and weights the slowest waves most.", "Cahill's model gives 0.51 W/(m K) at 300 K for the conductivity that its lattice would have as a glass, which is roughly the least that it could have.", "In vdW-DF3-opt2 it is a metal, whose electrons carry and scatter heat, so Slack's estimate is left out."]}, "run_times": {"this_calculation": ["The learned potential PET-OMat, finite-difference Hessian to precondition DFT's relaxation, 3 runs (14 atoms): 8 to 10 s each on 4 vCPUs (Intel Xeon), summing to 27 s.", "VASP, vdW-DF3-opt2 relaxation in a fixed cell for the elastic constants, 3 runs (14 atoms, 8×8×8 k-mesh, spin-polarised): from 12 min (2 steps) to 74 min (4 steps) on 16 vCPUs (AMD EPYC), summing to 2.1 h.", "Together these used 34 vCPU-hours."]}}